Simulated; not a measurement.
{"formula": "BiTeI", "space_group": "P3m1", "property": "the gap and the moments in a hybrid functional", "method": {"name": "a hybrid functional, starting from the crystal as relaxed in r²SCAN+rVV10", "program": "dft", "settings": {"hybrid": "r2SCANh"}, "run_in": "r²SCANh", "as_run": ["The DFT code calculated the crystal as relaxed in r²SCAN+rVV10, with no atom moved, in r²SCANh, which has 10% exact exchange at every range, with the rest of exchange and correlation from r²SCAN."], "in_general": "Bands and any moments are made self-consistent in the hybrid from the ground state's magnetic order, with atoms held and without spin–orbit coupling. The less a crystal screens, the more exact exchange it needs. In our tests against 125 nonmagnetic solids' measured gaps, HSE06 was mostly nearer where PBE0 gave under 5 eV, which averaged 0.5 too wide. PBE0 was nearer above. Beyond 6.5 eV both fell short. The DFT code gives the levels and the moments, and our own scripts find the band edges among them.", "caveats": ["Spin–orbit coupling, which is left out, may narrow this gap. In our tests on 266 insulators with bismuth, pooled over methods from PBE and r²SCAN to hybrids and G₀W₀, it took 0.45 eV off the gap in the median, and up to 1.7.", "It is sometimes given in P3, a subgroup of this structure's P3m1."]}, "notes": ["The DFT code calculated the crystal as relaxed in r²SCAN+rVV10, with no atom moved, in r²SCANh, which has 10% exact exchange at every range, with the rest of exchange and correlation from r²SCAN."], "values": {"band_gap_by_r²SCANh_in_eV": 1.86}, "structure": {"cell": {"a": 4.357, "c": 7.012}, "sites": [["Bi", "1a", 0, 0, 0], ["Te", "1b", "1/3", "2/3", 0.2426], ["I", "1c", "2/3", "1/3", 0.7005]], "relaxed_in": "r²SCAN+rVV10", "starting_structure": "a calculated one from the Materials Project"}, "notes_on_the_results": {"notes": ["Band gap (r²SCANh): 1.86 eV, indirect, from a point near k = (0.04, 0.02, 0.49) to A. At their nearest, the two edges' k-points lie 0.09 Å⁻¹ apart. The least direct gap is 1.89 eV, at A. Spin–orbit coupling, which is left out, may narrow this gap. In our tests on 266 insulators with bismuth, pooled over methods from PBE and r²SCAN to hybrids and G₀W₀, it took 0.45 eV off the gap in the median, and up to 1.7. r²SCAN+rVV10's own gap is 1.47 eV, and its least direct gap is 1.50 eV. Here k is in the reciprocal axes of the conventional cell."]}, "run_times": {"this_calculation": ["r²SCANh single point with band energies (3 atoms, 144 k-points, bands at 1 k-point): 69 s on 16 vCPUs (Intel Xeon)."]}}